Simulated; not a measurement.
{"formula": "La4SbTe3", "space_group": "I4/mmm", "property": "optical response and colour of a metal", "method": {"name": "r²SCAN+rVV10", "program": "dft", "known_error": "In our tests on 21 metals, its reflectance near 633 nm missed the measured one by 4 percentage points in the median, but by 19 to 28 in copper, TiN and AuAl₂, and in an earlier test by 38 in VN."}, "notes": ["The spectrum is that of independent particles, without local fields or spin–orbit coupling. The free electrons' damping isn't calculated, but taken as 0.1 eV. The transitions between bands are smeared by 0.1 eV, and their lifetimes, which would smooth peaks and dips, are left out.", "A reflectance is a flat surface's at normal incidence, and the colour is that of its mirror reflection in daylight. They and ε are means over polarisations. The film is free-standing and has that mean ε, and the sunlight is AM1.5G. The sphere is far smaller than the wavelength, and a value for a range is a mean over photon energy.", "r²SCAN+rVV10 misplaces the f levels of La, so the transitions from or to them are unreliable.", "The lowest plasmon is taken as the first energy at which ε₁ rises through zero with an ε₂ under 2, or under 5 if that zero is sharp. The strongest peak of energy loss can lie far higher. Over 8 eV ε₁ often grazes zero, so the plasmon can be many eV wide, and another zero could have counted. Its energy hasn't been tested against measurement."], "structure": {"cell": {"a": 6.475, "c": 12.97}, "sites": [["La", "4c", 0, 0.5, 0], ["La", "4e", 0, 0, 0.246], ["Sb", "2a", 0, 0, 0], ["Te", "2b", 0, 0, 0.5], ["Te", "4d", 0, 0.5, 0.25]], "relaxed_in": "r²SCAN+rVV10", "starting_structure": "a calculated one from the Alexandria database"}, "values": {"unscreened_plasma_energy_of_free_electrons_eV": 4.36, "least_unscreened_plasma_energy_over_polarisations_eV": 4.11, "polarisation_of_plasmon_and_onset": "none, as they are those of the mean ε", "lowest_plasmon_eV": 10.63, "interband_onset_eV": null, "reflectance_percent": {"450 nm": 25, "550 nm": 21, "633 nm": 22, "650 nm": 21}, "permittivity_at_633_nm": {"ε1": 4.3, "ε2": 4.5}, "interband_ε2": {"0.5 eV": 3.6, "0.75 eV": 1.3, "1 eV": 1.0, "1.25 eV": 1.4, "1.5 eV": 1.9, "2 eV": 4.5, "3 eV": 5.4, "5 eV": 9.4}, "colour_CIELAB": {"L*": 54, "a*": 3, "b*": -5, "C*": 6}, "sunlight_absorbed_by_an_opaque_piece_percent": 58, "daylight_through_a_10_nm_film_percent": 63, "width_of_hyperbolic_range_eV": 0.0, "absorption_of_a_small_sphere_in_water_um2_per_um3": {"400 to 700 nm": 13, "700 to 1350 nm": 22}, "mean_interband_ε2_from_800_to_2500_nm": 1.6}, "ground_state": {"method": "r²SCAN+rVV10", "program": "dft", "energy_above_hull_meV_per_atom": 2, "magnetic_order": "none"}, "notes_on_the_results": {"notes": ["The free electrons' plasma energy is 4.36 eV (4.5 across c and 4.1 along c). The mean ε₁ first rises through zero at 1.51 eV, but with an ε₂ of 2.5 that is too damped to count as a plasmon. With such a loss a zero counts only if its width is under a fifth of its energy, and this one's width is 0.34 eV. The lowest zero that is sharp, or has little loss, is the plasmon at 10.63 eV.", "Up to 8 eV, the mean ε₂ of the transitions between bands has a local peak of 9.9 at 5.3 eV. It is already over 1 at 0.3 eV, the lowest energy that is looked at, so no onset is given. A clear window, in which it stays under 1 just above the plasmon, is looked for only where the plasmon lies under 5 eV.", "Between 0.5 and 5 eV, a small sphere of it in water absorbs with its most prominent peak at 1.29 eV, where its cross-section for each volume is 56 μm² per μm³ and ε is −3.5 + 2.4i. The sphere's plasmon needs ε₁ near −3.5 and a small ε₂.", "From 6.03 eV to 6.42 eV, ε₁ is negative for one polarisation and positive for another, and that is the widest of several such stretches. But to count as hyperbolic it has to be larger in size than ε₂ in both, and no such range is 0.05 eV wide. Within that stretch it comes nearest at 6.35 eV, where ε is −0.34 + 7.1i across c and 0.39 + 7.5i along c."]}, "run_times": {"this_property": ["r²SCAN+rVV10 single point with independent-particle optics (8 atoms, 245 k-points, 121 empty bands, k·p interpolation between the k-points): 48 min on 4 vCPUs (AMD EPYC)."]}}